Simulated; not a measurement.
{"formula": "MgFe2B6", "space_group": "Immm", "property": "orbital make-up of the electronic states", "method": {"name": "r²SCAN, with Löwdin's projections of the states", "program": "our DFT code", "known_error": "In our tests on 61 crystals, our DFT code and VASP agreed within 0.05 eV on a centre and 1 point on a share nine times in ten, but another choice of orbitals often changes a share by 10 to 60% of itself, and typically moves a centre by 0.1 eV, or by 0.3 for an early metal's d and 0.7 for a metal's p."}, "notes": ["Our DFT code projects the states on free atoms' orbitals, made orthogonal by Löwdin's method, and our own script averages over energy, so counts and shares are approximate.", "A shell's centre is the mean energy of the middle 80% of its filled states, over all its element's atoms, and its marks are the means around their 10% and 90% points. Its count includes its share of the bonds, so a formally empty shell has one too.", "Energies are from the Fermi level, and states are counted down to −12 eV, or −17 for B 2p. A shell may have gaps between its marks, so its centre is a mean and needn't be a level. Weight in a distant band can pull a mark far out, and the centre too.", "Densities of states are of both spins, and are converged to about 5%, except beside narrow peaks and in dips. Those at the Fermi level are averaged over about 0.1 eV, so beside a steep edge they take in its tail.", "The rest of the states lies in shells that aren't named, such as most elements' outer s, or in no orbital, as between the atoms. Most metals' empty p shells aren't projected on, so their neighbours' counts and shares take in part of that weight.", "The remaining notes are on the crystal's structure and ground state.", "r²SCAN puts the magnetic metals Cr, Fe and Co too low in energy beside many of their compounds, so one that has been made can seem unstable, most of all where that element is among its competing phases.", "r²SCAN can give a metal moments that are too large, or that the real one lacks, and can choose the wrong order."], "values": {"filled_shells": {"Fe 3d": {"electrons_per_atom": 6.8, "centre_eV": -3.04, "lower_mark_eV": -6.4, "upper_mark_eV": -0.8}, "B 2p": {"electrons_per_atom": 2.7, "centre_eV": -5.48, "lower_mark_eV": -10.5, "upper_mark_eV": -1.8}}, "states_at_the_fermi_level_per_eV_per_atom": 0.12, "mean_states_per_eV_per_atom_in_ranges_from_the_fermi_level": {"−1.5 to 0 eV": 0.33, "−0.3 to 0 eV": 0.15, "0 to 0.3 eV": 0.21, "0 to 1.5 eV": 0.36}, "shares_at_the_fermi_level_percent": {"Fe 3d": 56, "B 2p": 40, "the rest": 5}, "states_at_the_fermi_level_per_eV_per_atom_of_its_element": {"Fe 3d": 0.31, "B 2p": 0.074}}, "structure": {"cell": {"a": 2.96, "b": 6.126, "c": 8.378}, "sites": [["Mg", "2a", 0, 0, 0], ["Fe", "4j", 0.5, 0, 0.348], ["B", "4h", 0, 0.1522, 0.5], ["B", "8l", 0, 0.2441, 0.3077]], "relaxed_in": "r²SCAN", "starting_structure": "a calculated one from the Alexandria database"}, "ground_state": {"method": "r²SCAN", "program": "our DFT code", "energy_above_hull_meV_per_atom": 63, "magnetic_order": "antiferromagnetic"}, "notes_on_the_results": {"notes": ["Within 1.5 eV of the Fermi level the density of states, per eV and atom and averaged over about 0.1 eV, is highest (0.60) at +0.75 eV. It stays above half of that from +0.43 to +1.33 eV. Within 1.5 eV of the Fermi level it is lowest (0.11) at −0.05 eV."]}, "run_times": {"this_property": ["Our DFT code, r²SCAN single point with density of states (18 atoms, 360 k-points, 1,936-point k-mesh for the density of states, spin-polarised): 68 s on 16 vCPUs (AMD EPYC)."]}}